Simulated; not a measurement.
{"material": "amorphous Si₆₉Mg₃₁ oxynitride with 25% N", "nominal_atomic_percent": {"Mg": 12.39, "N": 15.01, "O": 45.03, "Si": 27.58}, "how_its_cells_were_made": "The learned potential PET-MAD-S 1.6 cooled 6 melts of about 100 atoms (starting temperature 3700 to 4400 K) at 82 to 96 K/ps, with its pressure corrected to DFT's, to 45% of their starting temperature, and then to 300 K in a few ps. VASP, in r²SCAN+rVV10 without spin, then relaxed each glass's atoms and volume at 0 K. Springs kept the hot anions from pairing. So fast a quench leaves more disorder than a real glass has, and the composition may really crystallise or unmix.", "cell": "Number 2 of 6. One cell's values scatter about the glass's.", "atoms_in_the_cell": {"Mg": 12, "N": 14, "O": 43, "Si": 26}, "structure": {"method": "A learned potential's quench, last relaxed in r²SCAN+rVV10 by our DFT code.", "cubic_cell_side_angstrom": 10.424, "positions_angstrom": {"Mg": [[7.4, 8.99, 1.26], [8.44, 6.06, 6.49], [0.93, 5.76, 7.41], [5.79, 0.26, 3.41], [3.4, 0.68, 6.04], [4.41, 4.95, 1.82], [5.64, 7.47, 6.75], [2.99, 2.37, 3.4], [3.6, 5.77, 8.81], [7.36, 1.76, 0.19], [7.57, 4.31, 9.35], [2.81, 8.47, 6.0]], "N": [[0.26, 3.63, 4.47], [4.28, 6.6, 2.96], [9.64, 6.37, 8.68], [8.39, 3.92, 7.31], [6.42, 0.38, 1.41], [10.32, 4.99, 0.61], [1.27, 2.36, 0.47], [4.05, 9.31, 1.89], [0.8, 7.93, 10.19], [8.77, 3.74, 2.61], [9.04, 2.58, 9.66], [10.25, 6.2, 3.16], [4.83, 7.5, 8.73], [0.16, 1.95, 6.94]], "O": [[7.57, 7.64, 7.51], [3.81, 1.22, 0.58], [2.04, 5.96, 4.36], [3.29, 3.43, 1.77], [9.39, 8.32, 1.7], [3.56, 3.28, 9.47], [5.23, 10.0, 9.62], [1.68, 10.11, 6.31], [9.39, 10.15, 6.18], [1.71, 4.28, 6.46], [1.82, 5.75, 9.31], [4.12, 1.98, 7.18], [4.77, 5.55, 0.06], [3.41, 9.71, 4.37], [4.07, 6.95, 5.66], [4.04, 4.38, 4.47], [5.89, 7.74, 0.92], [4.91, 1.94, 4.0], [0.44, 3.86, 8.68], [6.04, 4.16, 3.05], [1.75, 7.64, 7.48], [6.16, 3.0, 8.4], [2.22, 1.97, 5.08], [6.79, 3.59, 0.65], [2.05, 0.61, 2.4], [7.13, 9.95, 4.93], [7.04, 7.06, 5.21], [8.51, 1.76, 4.52], [4.52, 4.72, 7.54], [10.16, 1.51, 2.66], [10.38, 10.41, 0.64], [0.29, 9.81, 8.41], [7.85, 5.78, 1.77], [9.06, 8.46, 4.1], [10.21, 6.07, 5.79], [6.42, 8.53, 3.12], [8.5, 8.68, 9.91], [4.41, 9.4, 6.98], [1.26, 8.64, 3.08], [7.37, 1.36, 6.8], [6.35, 3.54, 5.63], [2.81, 9.42, 9.13], [7.16, 6.31, 9.63]], "Si": [[0.53, 5.36, 4.56], [4.89, 0.03, 0.73], [7.05, 2.96, 6.98], [7.47, 8.36, 4.42], [0.42, 6.23, 9.88], [2.66, 9.58, 2.95], [5.01, 7.92, 2.33], [0.05, 3.42, 10.22], [7.28, 4.24, 2.01], [8.3, 7.32, 8.88], [9.64, 2.96, 8.02], [9.98, 8.9, 0.27], [0.34, 0.21, 6.96], [1.44, 8.65, 8.7], [9.43, 5.26, 2.03], [5.36, 3.45, 4.39], [9.55, 2.67, 3.63], [4.46, 3.23, 8.07], [0.75, 1.1, 1.49], [1.18, 2.94, 5.83], [3.66, 6.02, 4.43], [3.01, 2.61, 0.4], [8.19, 0.61, 5.63], [10.21, 7.9, 3.09], [4.32, 9.11, 8.58], [5.63, 6.8, 10.01]]}}, "density": {"method": "The volume that VASP's r²SCAN+rVV10 gave after the learned potential's quench.", "known_error": "It was 4% from the measured density (root mean square) in 45 oxide glasses and dense films.", "g_per_cm3": 2.79}, "thermal_conductivity": {"method": "Calculated by the harmonic theory of Allen and Feldman, in r²SCAN+rVV10 without spin, by our plane-wave PAW DFT code. That relaxed the cell's atoms again at its volume, to 0.003 eV/Å, and found its force constants by perturbation theory, at 500 eV and Γ. They were interpolated to 4×4×4 wavevectors, with the long-ranged forces of the Born charges. A mode's diffusivity sums its couplings to the others by the heat flux, and we gave that sum's delta function a Gaussian's standard deviation of 1.6 meV, which is four spacings of the lower half of the modes. The modes have Bose–Einstein statistics, and the structure is frozen at every temperature. Anharmonicity, the long free paths of sound waves, any electrons' heat and a film's interfaces are left out.", "known_error": "It usually reads low, and it failed its check on films. For about 55 bulk oxide glasses at room temperature, it gave a median 0.8 of the measured value, and 0.65 to 1.1 for eight in ten. About a quarter of those were measured as diffusivities, which we multiplied by our own heat capacities. For 19 oxide and nitride films the median was 0.8 too, but that range was 0.5 to 1.6, and it predicted the changes between one laboratory's films no better than assuming none. In–Zn and In–Ga–Zn oxides read 0.45 to 0.75, and no oxide of Hf or Zr could be checked. Other temperatures are nearly unchecked, and the cold values can be much lower still, as Si₃N₄'s was at 100 K.", "at_300_k_w_per_m_k": 1.2, "along_x_y_and_z_at_300_k_w_per_m_k": [1.26, 1.16, 1.18], "by_temperature_w_per_m_k": {"100 K": 0.537, "150 K": 0.795, "200 K": 0.978, "250 K": 1.11, "300 K": 1.2, "400 K": 1.33, "500 K": 1.4, "600 K": 1.45}}, "dielectric_response": {"method": "Perturbation theory in r²SCAN+rVV10 by our DFT code, on a shifted 2×2×2 mesh, with the ions' part from the harmonic modes at Γ. One soft mode can dominate that part in a cell.", "known_error": "These weren't themselves checked against measurements. In 356 oxide cells both constants were a median 2% above those of a method in VASP, whose static constant erred by about 25% against measured oxides. That one was 1.6 to 1.8 times too high for five of nine films with much La or Zr, and only 0.4 to 0.6 of the four highest measured constants, those of Nb₂O₅, SrTa₂O₆, LaLuO₃ and a bismuth borate.", "electronic_dielectric_constant": 2.86, "static_dielectric_constant": 8.46, "mean_born_charges_e": {"Mg": 2.06, "N": -2.1, "O": -1.8, "Si": 3.16}}, "run_times": ["r²SCAN+rVV10 relaxation, perturbation theory with a field and Allen–Feldman sums in our DFT code (95 atoms): 348 s on 16 vCPUs (AMD EPYC)."]}